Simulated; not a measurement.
{"formula": "SbSiTe3", "space_group": "R-3", "property": "point defect", "of": {"defect": "F on Te's site"}, "method": {"name": "HSE06 supercell at one k-point, with the atoms held where r²SCAN+rVV10 left them after a search in PBEsol, and corrected for its size", "program": "VASP 6.6.1, with our DFT code for the band gap and the permittivities, our DFT code for the step to the valence-band top, and pydefect 0.10.1 for the correction", "known_error": "Twenty donors' levels were 0.13 eV from measured ones on average, but the eight deeper than 0.1 eV were 0.3 off and the worst 1.2. Any check of this hybrid's levels against measurement, here or in the notes, used r²SCAN's step from the supercell's highest filled level to the valence-band top. None was repeated with the hybrid's own step, which is used here. That step is calculated in our DFT code, and is taken to be the same in VASP."}, "notes": ["Charges from +1 to −1 were calculated, in a supercell of 50 atoms whose images lie 11.0 Å apart. There, at one mean-value k-point, away from Γ, VASP relaxed eight defect structures with PBEsol, and then, with r²SCAN+rVV10, the best at each charge that the defect held. A relaxation stops, often at its first step in the second functional, once it is predicted to gain under 4 meV more in the first or 8 meV in the second, and that gain is counted. One that runs out of steps may have up to 50 meV left. The size correction (after Kumagai and Oba) uses a static permittivity of 11 to 45 by axis.", "Only the nearest neighbours are listed, so longer bonds may be left out.", "The remaining notes are on the crystal's structure and ground state.", "Without spin–orbit coupling, a narrow gap in r²SCAN+rVV10 of a compound of Sb, Te, Hg or Tl can be too wide as well as too narrow.", "With spin–orbit coupling a gap in r²SCAN+rVV10 is usually too narrow, so it needn't be nearer the real one than the gap without."], "values": {"host_band_gap_eV": 0.92, "stable_charges": [1, 0], "transition_levels": [{"charges": "+1/0", "above_valence_band_eV": 0.64, "below_conduction_band_eV": 0.29}]}, "structure": {"cell": {"a": 7.204, "c": 21.642}, "sites": [["Sb", "6c", 0, 0, 0.1666], ["Si", "6c", 0, 0, 0.4468], ["Te", "18f", -0.0001, 0.3321, 0.5904]], "relaxed_in": "r²SCAN+rVV10", "starting_structure": "a calculated one from the Open Quantum Materials Database"}, "ground_state": {"method": "r²SCAN+rVV10", "program": "our DFT code", "energy_above_hull_meV_per_atom": 0, "magnetic_order": "none"}, "notes_on_the_results": {"notes": ["VASP then ran HSE06 on three of the defect's structures and on the perfect cell, with the atoms held. Those are the states that were stable in r²SCAN or might become so, and the hybrid hasn't tested any other charge. The valence-band top is the perfect cell's highest level, moved by HSE06's own step from its k-point to the true top, and the gap of 0.9 eV is HSE06's by our DFT code. These values leave out spin–orbit coupling, which narrows the ground state's gap by 0.22 eV. The step from the perfect cell's highest filled level to the valence-band top is 0.36 eV, by two HSE06 runs in our DFT code on r²SCAN+rVV10's structures: the perfect supercell at its one k-point, and the crystal's own cell on a k-mesh. Having only one k-point shifts that level, usually downwards through the exact exchange, and counting the step from it cancels that error.", "As the Fermi level rises through the gap, the defect's charge goes from +1 to 0. (+1/0) lies 0.64 eV above the valence-band top and 0.29 eV below the conduction-band bottom. No negative state was found to be stable in the gap (though the crossing (0/−1) lies only 0.41 eV inside the conduction band).", "Counting from the valence-band top, the study from r²SCAN+rVV10's energies, in the same gap, has (+1/0) at 0.48 eV.", "At a charge of +1, it has 1 Si at 1.64 Å, where Te had 1 Si at 2.52 Å, and lies 1.0 Å off the site. At a charge of 0, with one unpaired electron and 78% of the atoms' spin on two Sb and two Te, it has 1 Si at 1.63 Å, where Te had 1 Si at 2.52 Å, and lies 1.0 Å off the site."]}, "run_times": {"this_property": ["Our DFT code, r²SCAN single point, 2 runs (10 atoms): 11 s (32 k-points) and 14 s (5×5×5 k-mesh) on 4 vCPUs (Intel Xeon).", "Our DFT code, r²SCAN single point with band energies, 5 runs (10 atoms): from 12 s (4×4×4 k-mesh, bands at 4 k-points) to 41 s (81 k-points, bands at 90 k-points) on 4 vCPUs (Intel Xeon), summing to 1.7 min.", "Our DFT code, HSE06 single point with band energies (10 atoms, 4×4×4 k-mesh, bands at 2 k-points): 79 s on 16 vCPUs (AMD EPYC).", "Our DFT code, r²SCAN DFPT Γ-point phonons, permittivity and Born charges with their ground state (10 atoms, 5×5×5 k-mesh, further k-points of its own for the field's response): 8.8 min on 4 vCPUs (Intel Xeon 6975P-C).", "pydefect, finite-size charge corrections, 10 runs: 2 to 4 s each on 4 vCPUs (AMD EPYC), summing to 23 s.", "Our DFT code, HSE06 single point of the perfect supercell for the step to the valence-band top (50 atoms, 1 k-point): 38 s on 16 vCPUs (Intel Xeon).", "Our DFT code, HSE06 single point with band edges for the step to the valence-band top (10 atoms, 100 k-points): 38 s on 16 vCPUs (Intel Xeon).", "Its runs, timed or not, include those on the perfect crystal, and the semilocal search for the defect's structures."]}}